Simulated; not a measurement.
{"formula": "Ca2ScSbO6", "space_group": "P2_1/c", "property": "point defect", "of": {"defect": "Sb vacancy"}, "method": {"name": "HSE06 supercell at one k-point, with the atoms held where r²SCAN left them after a search in PBEsol, and corrected for its size", "program": "VASP 6.6.1, with our DFT code for the band gap and the permittivities, and pydefect 0.10.1 for the correction", "known_error": "This sort of defect wasn't checked systematically, but donors' levels deeper than 0.1 eV were 0.3 eV from measured ones on average, and anion vacancies' 0.5 eV; it binds localised holes less deeply than our study in r²SCAN, by up to 2 eV in the widest gaps."}, "notes": ["Charges from +3 to −5 were calculated, in a supercell of 80 atoms whose images lie 11.0 Å apart. There, at one mean-value k-point, away from Γ, VASP relaxed 82 defect structures with PBEsol, and then, with r²SCAN, the best at each charge that the defect held. A relaxation stops, often at its first step in the second functional, once it is predicted to gain under 4 meV more in the first or 8 meV in the second, and that gain is counted. One that runs out of steps may have up to 50 meV left. The size correction (after Kumagai and Oba) uses a static permittivity of 16 to 21 by axis.", "Only the nearest neighbours are listed, so longer bonds may be left out.", "The remaining notes are on the crystal's structure and ground state.", "The gap in r²SCAN is typically 20 to 30% too narrow, by our tests."], "caution": "Some of these results are doubtful; see the notes after them.", "structure": {"cell": {"a": 5.49, "b": 5.643, "c": 9.582, "beta": 124.96}, "sites": [["Ca", "4e", 0.2624, 0.05, 0.7497], ["Sc", "2a", 0, 0, 0], ["Sb", "2d", 0.5, 0, 0.5], ["O", "4e", 0.1615, 0.0329, 0.2574], ["O", "4e", 0.2583, 0.6974, 0.049], ["O", "4e", 0.3582, 0.211, 0.0519]], "relaxed_in": "r²SCAN", "starting_structure": "a calculated one from the Materials Project"}, "values": {"host_band_gap_eV": 5.78, "stable_charges": [3, -1, -5], "further_charges_may_be_stable": true, "transition_levels": [{"charges": "+3/-1", "above_valence_band_eV": 1.99, "below_conduction_band_eV": 3.79}, {"charges": "-1/-5", "above_valence_band_eV": 2.58, "below_conduction_band_eV": 3.21}]}, "ground_state": {"method": "r²SCAN", "program": "our DFT code", "energy_above_hull_meV_per_atom": 0, "magnetic_order": "none"}, "notes_on_the_results": {"notes": ["VASP then ran HSE06 on ten of the defect's structures and on the perfect cell, with the atoms held. Those are the states that were stable in r²SCAN or might become so, and the hybrid hasn't tested any other charge. The valence-band top is the perfect cell's highest level, moved by r²SCAN's step from its k-point to the true top, and the gap of 5.8 eV is HSE06's by our DFT code. These values leave out spin–orbit coupling, which hardly changes the ground state's gap.", "As the Fermi level rises through the gap, the defect's charge goes from +3 to −1, then −5. (+3/−1) lies 1.99 eV above the valence-band top and 3.79 eV below the conduction-band bottom. It takes more than one electron at once (negative U), and there the charge +2 lies 0.26 eV higher, +1 lies 0.26 eV higher and 0 lies 0.62 eV higher. (−1/−5) lies 2.58 eV above the valence-band top and 3.21 eV below the conduction-band bottom. It takes more than one electron at once (negative U), and there the charge −2 lies 0.35 eV higher, −3 lies 0.32 eV higher and −4 lies 0.29 eV higher.", "Counting from the valence-band top, the study from r²SCAN's energies, in the same gap, has (+3/−1) at 1.91 eV; (−1/−4) at 2.43 eV; (−4/−5) at 2.53 eV. That study's energy at a charge of −4 isn't plain r²SCAN's, whose self-interaction tends to spread a carrier. The trapped hole's energy is taken from its orbital, as calculated in the same structure without that carrier.", "At a charge of −5, its 6 nearest O (at first 1.99 Å away) move about 0.2 Å outwards. At a charge of −1, one O atom nearby moves 1.6 Å, and then has 2 O at 1.45 Å. At a charge of +3, one O atom nearby moves 1.6 Å, and then has 2 O at 1.46 Å, while one other O atom moves 1.6 Å, and 6 atoms have between them formed 4 O–O bonds of 1.46 Å.", "At a charge of +2, HSE06 leaves a force of 1.0 eV/Å, net of any in the perfect cell, on an atom of a localised state that misses being stable by 0.26 eV, so that state might gain up to some tenths of an eV by relaxing. With self-interaction taken out, the study in r²SCAN traps a hole 2.53 eV from the valence-band top, at a charge of −4. Methods can differ by half an eV or more on such a carrier, even on one structure.", "At a charge of −1 at least one starting structure didn't settle, or rearranged the whole cell, and is left out. At a charge of −3 or above, the vacancy's holes can bond the anions around it in many ways. So further starting structures brought those anions together, or moved one towards the empty site. The most promising new structures, if any, were also relaxed in r²SCAN, and count where it finds them clearly lower. A still lower one isn't ruled out. At a charge of −5 the correction for the cell's size is 4.4 eV. It takes the charge as a point, and hasn't been tested here at so high a charge, so what rests on that state is less sure than usual.", "The study in r²SCAN has these doubts, which the hybrid hasn't tested. With the Fermi level at the conduction-band bottom, Sc on Sb's site and a distant vacancy of Sc together cost 2.7 eV less, so there this vacancy may turn into such a pair.", "HSE06 often makes so wide a gap too narrow, by a few tenths of an eV or, in the widest, by over 2 eV, so levels may lie further from one edge or both than is given, and one just inside the true gap may be missed."]}, "run_times": {"this_property": ["Our DFT code, r²SCAN single point (20 atoms, 36 k-points): 13 s on 4 vCPUs (AMD EPYC).", "Our DFT code, HSE06 single point with band energies (20 atoms, 24 k-points, bands at 1 k-point): 56 s on 16 vCPUs (AMD EPYC).", "Our DFT code, r²SCAN single point with band energies (20 atoms, 72 k-points, bands at 4 k-points): 20 s on 4 vCPUs (AMD EPYC).", "Our DFT code, r²SCAN DFPT Γ-point phonons, permittivity and Born charges with their ground state (20 atoms, 36 k-points, further k-points of its own for the field's response): 42 s on 16 vCPUs (AMD EPYC).", "pydefect, finite-size charge corrections, 112 runs: 1 to 5 s each on 4 vCPUs, summing to 4.5 min.", "Its runs, timed or not, include those on the perfect crystal, and the semilocal search for the defect's structures."]}}